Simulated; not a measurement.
{"formula": "AuSiF6", "space_group": "P-1", "property": "Mössbauer parameters", "of": {"nucleus": "197Au"}, "method": {"name": "r²SCAN", "program": "dft", "known_error": "Those of linear gold(I) were 11 to 38% too small, and those of square-planar gold(III) up to 1.9 mm/s off, most of all where the measured one is near zero. These runs use the DFT code's usual PAW data, as the ground state did."}, "notes": ["The hyperfine field rests on the calculated magnetic order, leaves out its orbital and dipolar parts, which can be as large, and isn't given as a value. It has hardly been tested at this nucleus, and may be several times off.", "Spin–orbit coupling is left out, which can move the gradients at and beside Au. In our tests it moved some heavy elements' by next to nothing, and Bi's in Bi₂Se₃ by over half.", "The gradients are those of the magnetic state, whose order, uneven filling of the orbitals or slight distortion can give a site a gradient or an asymmetry that the structure's symmetry forbids.", "The line was fitted to shifts from −1.47 to +2.45 mm/s, so one outside that range may be further off.", "The remaining notes are on the crystal's structure and ground state.", "With spin–orbit coupling a gap in r²SCAN is usually too narrow, so it needn't be nearer the real one than the gap without.", "r²SCAN can choose the wrong magnetic order, or give one to a crystal that really has none."], "caution": "The crystal's structure or ground state is in some doubt; see the notes after the results.", "values": {"sites": {"Au": {"isomer_shift_mm_per_s": null, "quadrupole_splitting_mm_per_s": -2.72, "Vzz_1e21_V_per_m2": -25.4, "asymmetry": 0.23, "Vzz_axis": "at 85° to its shortest bond (to F)", "contact_hyperfine_field_T": null}}}, "structure": {"cell": {"a": 4.813, "b": 5.432, "c": 5.123, "alpha": 66.88, "beta": 89.76, "gamma": 58.04}, "sites": [["Au", "1a", 0, 0, 0], ["Si", "1f", 0.5, 0, 0.5], ["F", "2i", 0.1296, 0.1753, 0.2501], ["F", "2i", 0.2623, 0.1602, 0.7162], ["F", "2i", 0.4837, 0.3345, 0.3256]], "relaxed_in": "r²SCAN", "starting_structure": "a guess, made by putting other elements into a known structure and scaling its cell"}, "ground_state": {"method": "r²SCAN", "program": "dft", "energy_above_hull_meV_per_atom": 54, "magnetic_order": "antiferromagnetic"}, "notes_on_the_results": {"notes": ["The parameters are for atoms at rest. Velocities are for the γ ray of 77.3 keV. The splitting has the sign of eQVzz, for the ground level's tabulated quadrupole moment Q of +547 mb (Stone, IAEA, INDC(NDS)-0833, 2021).", "At Au the isomer shift comes out as −6.52 mm/s.", "At Au the calculation gives a contact hyperfine field of size 167.6 T.", "By Löwdin's projections in the DFT code, Au's d orbitals hold 9.22 electrons, and dxy + dx²−y² − (dxz + dyz)/2 − dz² is −0.63, with z along the axis of Vzz. These counts move charge from anions to cations, so they compare only between sites with like neighbours, and to about 0.03 electron. A positive imbalance makes Vzz more positive, but uneven p orbitals, which aren't counted, often outweigh it.", "The isomer shift is against a source in Pt, from the density at the nucleus by a straight line that is fitted to the measured shifts of 12 sites. It misses those by nearly a fifth of their range, so the shift isn't given as a value.", "The remaining notes are on the crystal's structure and ground state.", "The crystal's relaxation moved far from the starting structure.", "Without a U, the gap in r²SCAN of a compound with moments on an open d shell can be several times too narrow."]}, "run_times": {"this_property": ["r²SCAN single point with electric field gradients (16 atoms, 192 k-points, spin-polarised): 83 s on 4 vCPUs (Intel Xeon).", "r²SCAN single point (16 atoms, 192 k-points, spin-polarised): 22 s on 16 vCPUs (AMD EPYC).", "Together these used 11 vCPU-minutes."]}}